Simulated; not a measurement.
{"formula": "Cs3Cr2O8H", "space_group": "C2/m", "property": "relaxed structure and formation energy", "method": {"name": "r²SCAN", "program": "dft", "known_error": "On oxides and halides in our tests, it missed measured formation enthalpies by 0.07 eV per atom and volumes by 1% on average. Its competing phases and elements may have used any of our builds. Put on one zero, their energies agreed within 0.13 meV per atom in nine of ten, but about one magnetic run in fifty ended in another state."}, "notes": ["A learned potential took the relaxation's first steps, and DFT finished it. No distortion of lower symmetry was looked for, except any that an order of spins or orbitals brings, so the crystal may be unstable against one.", "The hull is built from a list of measured and predicted phases of these elements, in the same method. Most of those were relaxed by a learned potential and then loosely by DFT, which in a few left the potential's cell as it was.", "In our tests the cohesive energies of 22 transition metals missed by 0.4 eV per atom on average, and a compound carries its elements' errors in proportion.", "A label such as Cs1 counts that element's sites, in the structure's order.", "The formation energy is relative to bcc Cs, antiferromagnetic bcc Cr, O₂ molecules and H₂ molecules.", "In a chromate or an alkali metal's vanadate, the gap in r²SCAN can be too wide, as four were by 15 to 23% in our tests."], "values": {"formation_energy_eV_per_atom": -1.996, "energy_above_hull_meV_per_atom": 3, "cohesive_energy_eV_per_atom": 4.43, "band_gap_eV": 3.22, "gap_is_direct": false, "least_direct_gap_eV": 3.29, "density_g_per_cm3": 3.94, "volume_Å3_per_atom": 19.0, "magnetic_order": "none", "dimensions_of_bonding": 3, "is_polar": false, "nearest_neighbours_Å": {"O–H": 1.21, "Cr–O": 1.62, "Cs–O": 3.09}, "neighbours": {"Cs1 and Cs2": "10 O at 3.09 to 3.50 Å", "Cr": "4 O (1 at 1.62, 2 at 1.63 and 1 at 1.71 Å) [CrO₄ tetrahedron]", "O1 and O3": "1 Cr at 1.62 to 1.63 Å and 4 Cs at 3.09 to 3.50 Å", "O2": "1 H at 1.21 Å, 1 Cr at 1.71 Å and 3 Cs (1 at 3.28 and 2 at 3.33 Å)", "H": "2 O at 1.21 Å (180° apart)"}, "shortest_distances_of_other_pairs_Å": {"Cs–Cr": 3.74}, "lowest_mixture_of_other_formulas": [{"formula": "Cs2CrO4", "space_group": "Pnma", "share_of_atoms": 0.5, "formation_energy_eV_per_atom": -2.168, "structure_is_from": "the Materials Project"}, {"formula": "Cs2Cr2O7", "space_group": "C2/c", "share_of_atoms": 0.393, "formation_energy_eV_per_atom": -2.046, "structure_is_by_analogy": true}, {"formula": "H2O", "space_group": "Cmc2_1", "share_of_atoms": 0.107, "formation_energy_eV_per_atom": -1.045, "structure_is_from": "the Materials Project"}], "energy_above_that_mixture_meV_per_atom": 3}, "structure": {"cell": {"a": 10.863, "b": 6.208, "c": 8.541, "beta": 112.55}, "sites": [["Cs", "2a", 0, 0, 0], ["Cs", "4i", 0.2009, 0, 0.617], ["Cr", "4i", 0.4273, 0, 0.2326], ["O", "4i", 0.2893, 0, 0.2639], ["O", "4i", 0.3959, 0, 0.0203], ["O", "8j", 0.0142, 0.2855, 0.3136], ["H", "2b", 0, 0.5, 0]], "relaxed_in": "r²SCAN", "before_relaxation": {"source": "a calculated one, made by putting other elements into a structure from the Materials Project or the Crystallography Open Database and relaxing it with the learned potential PET-OMat", "space_group": "C2/m", "cell": {"a": 11.219, "b": 6.2, "c": 9.031, "beta": 114.09}, "sites": [["Cs", "2a", 0, 0, 0], ["Cs", "4i", 0.1986, 0, 0.6268], ["Cr", "4i", 0.4309, 0, 0.2275], ["O", "4i", 0.2928, 0, 0.2495], ["O", "4i", 0.4011, 0, 0.0238], ["O", "8j", 0.0165, 0.2826, 0.3099], ["H", "2b", 0, 0.5, 0]]}}, "notes_on_the_results": {"notes": ["Another structure of this formula, one from OQMD in space group C2/c, is level with the crystal, and has nearly the same volume.", "No moments survive from a start with parallel spins.", "The band gap is indirect, from the zone-boundary point k = (0.5, 0.5, 0) to the zone-boundary point k = (1, 0, −0.5). The least direct gap lies at the zone-boundary point k = (1, 0, −0.5). Here k is in the reciprocal axes of the conventional cell."]}, "run_times": {"relaxation_and_ground_state": ["r²SCAN single point, 2 runs (14 atoms): 23 s (45 k-points, spin-polarised) and 36 s (144 k-points) on 4 vCPUs (Intel Xeon).", "r²SCAN relaxation, 2 runs (14 atoms, 45 k-points): 6 s (2 steps) and 12 s (8 steps) on 16 vCPUs (Intel Xeon).", "r²SCAN single point with band energies (14 atoms, 45 k-points, bands at 88 k-points): 12 s on 16 vCPUs (Intel Xeon).", "r²SCAN single point with band energies, 2 runs (14 atoms, 45 k-points): 9 s (bands at 10 k-points) and 19 s (bands at 38 k-points) on 4 vCPUs (Intel Xeon).", "Together these used 14 vCPU-minutes."]}}